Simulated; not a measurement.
{"formula": "Ti2NiZn2", "space_group": "P4/nmm", "property": "magnetic ground state among collinear orders", "method": {"name": "r²SCAN", "program": "dft", "known_error": "On metals with no moment on V to Ni or in an f shell in our tests, it told rightly whether a magnet has a net moment or is an antiferromagnet in 4 of 7, gave moments to 7 of 18 that have no magnetic order, and made weak magnets' moments several times too large. Its competing phases and elements may have used any of our builds. Put on one zero, their energies agreed within 0.13 meV per atom in nine of ten, but about one magnetic run in fifty ended in another state."}, "notes": ["The moments are spins alone, and a site's is that within a sphere whose radius is about 0.4 of its atom's shortest bond.", "A label such as Ti2 counts that element's sites, in the structure's order.", "r²SCAN can give a metal moments that are too large, or that the real one lacks, and can choose the wrong order."], "caution": "Some of these results are doubtful; see the notes after them.", "values": {"magnetic_order": "antiferromagnetic", "kind_of_order_is_decided_in_this_method": false, "net_moment_μB_per_formula_unit": 0.0, "site_moments_μB": {"Ti2": [0.74, -0.74], "Ni": [0.03, -0.03]}, "list_of_orders": [{"order": "the ground state's order (spins opposed in none of the Ti2–Ti2 pairs at 2.94 Å, none at 5.71 Å and all at 11.32 Å)", "energy_meV_per_magnetic_atom": -1.6}, {"order": "spins opposed in none of the Ti2–Ti2 pairs at 2.94 Å, all at 5.71 Å and all at 11.32 Å", "energy_meV_per_magnetic_atom": -0.6}, {"order": "parallel spins", "energy_meV_per_magnetic_atom": 0}, {"order": "spins opposed in none of the Ti2–Ti2 pairs at 2.94 Å, all at 5.71 Å and none at 11.32 Å", "energy_meV_per_magnetic_atom": 0.7}, {"order": "spins opposed in all of the Ti2–Ti2 pairs at 2.94 Å, half at 5.71 Å and half at 11.32 Å (0.4 μB on Ti)", "energy_meV_per_magnetic_atom": 60}]}, "structure": {"origin_choice": 2, "cell": {"a": 2.938, "c": 16.453}, "sites": [["Ti", "2c", 0.25, 0.25, 0.0553], ["Ti", "2c", 0.25, 0.25, 0.6617], ["Ni", "2c", 0.25, 0.25, 0.8558], ["Zn", "2c", 0.25, 0.25, 0.2295], ["Zn", "2c", 0.25, 0.25, 0.4516]], "relaxed_in": "r²SCAN", "starting_structure": "a calculated one, made by putting other elements into a structure from the Materials Project or the Crystallography Open Database and relaxing it with the learned potential PET-OMat"}, "ground_state": {"method": "r²SCAN", "program": "dft", "energy_above_hull_meV_per_atom": 74}, "notes_on_the_results": {"notes": ["By their coarse meshes of k-points, the list's energies can be several meV off.", "The magnetic order is undecided, since the lowest states are too close to rank with confidence. One of them has a net moment of 0.9 μB per formula unit, and the values are for another. Spins are parallel out to 10.59 Å, and opposed in all of the Ti2–Ti2 pairs at 11.32 Å and in none at 11.67 Å. The spins form (001) layers 5.3 to 11.1 Å apart, two up and two down.", "This is the lowest state found from nine collinear starts. The list's distances and energies, per magnetic atom, are from rougher runs with fewer k-points, on the structure relaxed from parallel spins. With the full k-points, and relaxed only where that promised a gain, this state lies 1.6 meV per magnetic atom below parallel spins. Relaxing this order promised next to no gain, so its structure is the one to which the parallel start relaxed. The list leaves out further states, from +9.0 up. The atoms that count as magnetic here are half of the Ti."]}}